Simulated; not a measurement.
{"formula": "Y2Co12Si7", "space_group": "P-6", "property": "magnetic ground state among collinear orders", "method": {"name": "r²SCAN", "program": "dft", "known_error": "On metals of V to Ni other than oxides and halides in our tests, it told rightly whether a magnet has a net moment or is an antiferromagnet in 82 of 96, made strong magnets' net moments 14% too large on average, and gave moments to 13 of 22 that have no magnetic order. Its competing phases and elements may have used any of our builds. Put on one zero, their energies agreed within 0.13 meV per atom in nine of ten, but about one magnetic run in fifty ended in another state."}, "notes": ["The moments are spins alone, and a site's is that within a sphere whose radius is about 0.4 of its atom's shortest bond.", "A label such as Y1 counts that element's sites, in the structure's order.", "The polarisation is averaged over about 0.1 eV.", "Moments that are too large can reverse the polarisation's sign, as they do in iron.", "r²SCAN puts the magnetic metals Cr, Fe and Co too low in energy beside many of their compounds, so one that has been made can seem unstable, most of all where that element is among its competing phases.", "In our tests r²SCAN made most magnetic metals' net moments too large, a few by over half. A weak moment can be several times too large, and even a large one may not be real."], "caution": "Some of these results are doubtful; see the notes after them.", "values": {"magnetic_order": "ferromagnetic", "kind_of_order_is_decided_in_this_method": true, "net_moment_μB_per_formula_unit": 3.77, "magnetisation_T": 0.17, "site_moments_μB": {"Y1": -0.06, "Y2": -0.08, "Co1": 0.34, "Co2": 0.37, "Co3": -0.14, "Co4": 1.14, "Si1": -0.04}, "spin_polarisation_at_fermi_level_percent": 31, "list_of_orders": [{"order": "parallel spins", "energy_meV_per_magnetic_atom": 0}, {"order": "spins opposed in all of the Co4–Co4 pairs at 3.66 Å", "energy_meV_per_magnetic_atom": 21}, {"order": "no moments", "energy_meV_per_magnetic_atom": 113}]}, "structure": {"cell": {"a": 9.032, "c": 3.664}, "sites": [["Y", "1a", 0, 0, 0], ["Y", "1d", "1/3", "2/3", 0.5], ["Co", "3j", 0.1021, 0.3881, 0], ["Co", "3j", 0.3894, 0.2044, 0], ["Co", "3k", 0.046, 0.7633, 0.5], ["Co", "3k", 0.5552, 0.122, 0.5], ["Si", "1e", "2/3", "1/3", 0], ["Si", "3j", 0.0633, 0.6197, 0], ["Si", "3k", 0.2685, 0.0399, 0.5]], "relaxed_in": "r²SCAN", "starting_structure": "a calculated one from the Alexandria database"}, "ground_state": {"method": "r²SCAN", "program": "dft", "energy_above_hull_meV_per_atom": 36}, "notes_on_the_results": {"notes": ["By their coarse meshes of k-points, the list's energies can be several meV off.", "This is the lowest state found from 11 collinear starts. The list's distances and energies, per magnetic atom, are from rougher runs with fewer k-points, on the structure relaxed from parallel spins. With the two compared states relaxed and with the full k-points, the best other state lies 16.0 meV per magnetic atom higher. The atoms that count as magnetic here are 1/4 of the Co."]}}